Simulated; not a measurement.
{"formula": "Zn17Ga2", "space_group": "R-3m", "property": "electric field gradients and quadrupole couplings", "method": {"name": "r²SCAN", "program": "dft", "known_error": "In our tests on 74 crystals, 83 quadrupole couplings of various elements lay typically 10% from the measured ones, and within 25% four times in five, though small ones can be far off."}, "notes": ["The gradients are for atoms at rest. Vzz is the tensor's principal value of largest size. A coupling is the size of eQVzz/h, for the isotope's tabulated quadrupole moment Q (Stone, IAEA, INDC(NDS)-0833, 2021). A site's number counts its element's sites in the structure's order."], "caution": "Some of these results are doubtful; see the notes after them.", "values": {"sites": {"Zn1": {"Vzz_1e21_V_per_m2": 0.77, "asymmetry": 0.0, "isotope": "67Zn", "quadrupole_coupling_size_MHz": 2.29, "highest_NQR_line_MHz": 0.686}, "Zn2": {"Vzz_1e21_V_per_m2": -4.7, "asymmetry": 0.57, "isotope": "67Zn", "quadrupole_coupling_size_MHz": 13.9, "highest_NQR_line_MHz": 3.94}, "Zn3": {"Vzz_1e21_V_per_m2": -3.59, "asymmetry": 0.41, "isotope": "67Zn", "quadrupole_coupling_size_MHz": 10.6, "highest_NQR_line_MHz": 3.08}, "Zn4": {"Vzz_1e21_V_per_m2": 3.02, "asymmetry": 0.96, "isotope": "67Zn", "quadrupole_coupling_size_MHz": 8.9, "highest_NQR_line_MHz": 2.37}, "Ga": {"Vzz_1e21_V_per_m2": -3.11, "asymmetry": 0.0, "Vzz_axis": "along c (towards a neighbouring Zn)", "isotope": "69Ga", "quadrupole_coupling_size_MHz": 12.9, "highest_NQR_line_MHz": 6.43}}}, "structure": {"cell": {"a": 9.131, "c": 12.336}, "sites": [["Zn", "6c", 0, 0, 0.1164], ["Zn", "9d", 0.5, 0, 0.5], ["Zn", "18f", 0.2862, 0, 0], ["Zn", "18h", 0.1606, 0.8394, 0.4745], ["Ga", "6c", 0, 0, 0.3464]], "relaxed_in": "r²SCAN", "starting_structure": "a calculated one from the Alexandria database"}, "ground_state": {"method": "r²SCAN", "program": "dft", "energy_above_hull_meV_per_atom": 98, "magnetic_order": "none"}, "notes_on_the_results": {"notes": ["By Löwdin's projections, Ga's p orbital along the axis of Vzz holds 0.91 electrons, and the two across it 0.89 each on average. These counts move charge from anions to cations, so they compare only between sites with like neighbours, and to about 0.03 electron. In our tests an imbalance of under 0.2 electron followed the gradient poorly.", "At Zn1, Zn2, Zn3 and Zn4, a coarser mesh of k-points may change the gradient by up to a quarter, or by 0.04 × 10²¹ V/m² where it is small.", "Where the asymmetry is near 1, Vzz's sign and axis say little."]}, "run_times": {"this_property": ["r²SCAN single point with electric field gradients, 2 runs (19 atoms): 15 s (400 k-points) and 53 s (686 k-points) on 16 vCPUs (Intel Xeon).", "r²SCAN single point (19 atoms, 400 k-points): 23 s on 16 vCPUs (Intel Xeon).", "Together these used 24 vCPU-minutes."]}}